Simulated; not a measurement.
{"formula": "YVSb3", "space_group": "Pbcm", "property": "plasma frequency and Fermi velocity", "method": {"name": "r²SCAN", "program": "The DFT code and BoltzTraP2 26.3.1", "known_error": "In our tests on 28 metals, its plasma frequencies missed the measured ones by 13% in the median and were mostly too high, most of all in the magnets Fe and FeSn, at 1.7 and 2.6 times the measured."}, "notes": ["BoltzTraP2 interpolated the bands from 6533 irreducible k-points. The sums over the Fermi surface are at 300 K, without spin–orbit coupling. The plasma frequency is Drude's, unscreened. All electrons are taken to have one mean free path λ, which isn't calculated. Correlations that make electrons heavier are left out.", "These are the figures of the magnetic order that is given, and can change much with that order.", "The remaining notes are on the crystal's structure and ground state.", "r²SCAN can give a metal moments that are too large, or that the real one lacks, and can choose the wrong order."], "structure": {"cell": {"a": 12.857, "b": 6.279, "c": 6.024}, "sites": [["Y", "4d", 0.188, 0.0077, 0.25], ["V", "4c", 0.6027, 0.25, 0], ["Sb", "4c", 0.9967, 0.25, 0], ["Sb", "4d", 0.2734, 0.4835, 0.25], ["Sb", "4d", 0.4351, 0.1082, 0.25]], "relaxed_in": "r²SCAN", "starting_structure": "a calculated one from the Alexandria database"}, "values": {"plasma_frequency_eV": 3.35, "rms_fermi_velocity_1e5_m_per_s": 5.58, "resistivity_times_mean_free_path_1e-16_ohm_m2": 31.0, "lowest_plasma_frequency_eV": 1.04, "highest_plasma_frequency_eV": 4.26, "resistivity_times_mean_free_path_along_best_axis_1e-16_ohm_m2": 20.1, "resistivity_times_mean_free_path_along_worst_axis_1e-16_ohm_m2": 153}, "ground_state": {"method": "r²SCAN", "program": "dft", "energy_above_hull_meV_per_atom": 36, "magnetic_order": "antiferromagnetic"}, "notes_on_the_results": {"notes": ["The plasma frequency is 4.26 eV along b, 3.81 along c and 1.04 along a, with a root mean square of 3.35. On their own k-mesh, these sums have 0.34 states per eV and atom at the Fermi level.", "The resistivity times λ is 20.1 × 10⁻¹⁶ Ω m² along b, 24.6 along c and 153 along a, with a harmonic mean of 31.0."]}, "run_times": {"this_property": ["r²SCAN single point with band energies, 27 runs (20 atoms, 180 k-points, spin-polarised): from 97 s (bands at 366 k-points) to 5.0 min (bands at 486 k-points) on 16 vCPUs, summing to 84 min.", "BoltzTraP2, band interpolation and Boltzmann transport, 5 runs (20 atoms): from 5 s (16 bands, 58 irreducible k-points) to 33 s (18 bands, 2,431 irreducible k-points) on 4 vCPUs (AMD EPYC), summing to 63 s.", "BoltzTraP2, band interpolation and Boltzmann transport (20 atoms, 18 bands, 6,533 irreducible k-points): 2.0 min on 32 vCPUs (AMD EPYC).", "Together these used 23 vCPU-hours."]}}